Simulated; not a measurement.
{"formula": "EuBrF", "space_group": "P4/nmm", "property": "electric field gradients and quadrupole couplings", "method": {"name": "r²SCAN", "program": "dft", "known_error": "In our tests on 74 crystals, none a known magnet or with a U, 83 quadrupole couplings lay typically 10% from the measured ones, but small ones can be far off, and in four salts with nearly degenerate d orbitals Fe's Mössbauer splittings were mostly 1.6 to 3 times too large."}, "notes": ["The gradients are for atoms at rest. Vzz is the tensor's principal value of largest size. A coupling is the size of eQVzz/h, for the isotope's tabulated quadrupole moment Q (Stone, IAEA, INDC(NDS)-0833, 2021).", "Spin–orbit coupling is left out, which can move the gradients at and beside Eu. In our tests it moved some heavy elements' by next to nothing, and Bi's in Bi₂Se₃ by over half.", "We haven't compared a gradient at Eu with measurement, so the known error doesn't cover it.", "The gradients are those of the magnetic state, whose order, uneven filling of the orbitals or slight distortion can give a site a gradient or an asymmetry that the structure's symmetry forbids. Where it makes a site's atoms differ, the largest is given. An NQR line leaves out the hyperfine field of that order, which would split it.", "The remaining notes are on the crystal's structure and ground state.", "r²SCAN can make the volume of a compound of divalent Eu 5% too small.", "r²SCAN puts europium's filled 4f states too high, so the real gap may be much wider than r²SCAN's.", "r²SCAN can choose the wrong magnetic order, or give one to a crystal that really has none."], "caution": "The crystal's structure or ground state is in some doubt; see the notes after the results.", "structure": {"origin_choice": 2, "cell": {"a": 4.186, "c": 7.367}, "sites": [["Eu", "2c", 0.25, 0.25, 0.189], ["Br", "2c", 0.25, 0.25, 0.649], ["F", "2a", 0.75, 0.25, 0]], "relaxed_in": "r²SCAN", "starting_structure": "a calculated one from the Alexandria database"}, "values": {"sites": {"Eu": {"Vzz_1e21_V_per_m2": 5.15, "asymmetry": 0.0, "isotope": "151Eu", "quadrupole_coupling_size_MHz": 112, "highest_NQR_line_MHz": 33.7}, "Br": {"Vzz_1e21_V_per_m2": -2.81, "asymmetry": 0.0, "Vzz_axis": "along c (towards a neighbouring Eu)", "isotope": "79Br", "quadrupole_coupling_size_MHz": 20.9, "highest_NQR_line_MHz": 10.5}, "F": {"Vzz_1e21_V_per_m2": -0.151, "asymmetry": 0.0}}}, "ground_state": {"method": "r²SCAN", "program": "dft", "energy_above_hull_meV_per_atom": 0, "magnetic_order": "ferromagnetic", "kind_of_order_is_decided_in_this_method": false}, "notes_on_the_results": {"notes": ["By Löwdin's projections, Br's p orbital along the axis of Vzz holds 1.81 electrons, and the two across it 1.79 each on average. These counts move charge from anions to cations, so they compare only between sites with like neighbours, and to about 0.03 electron. In our tests an imbalance of under 0.2 electron followed the gradient poorly.", "The remaining notes are on the crystal's structure and ground state.", "The magnetic order is undecided, since the lowest states are too close to rank with confidence.", "The gap depends on the order: in r²SCAN and on the same k-points, another state, with opposed spins and no net moment, has a gap that is 0.15 eV wider."]}, "run_times": {"this_property": ["r²SCAN single point with electric field gradients (6 atoms, 392 k-points, spin-polarised): 29 s on 4 vCPUs (Intel Xeon).", "r²SCAN single point (6 atoms, 392 k-points, spin-polarised): 36 s on 4 vCPUs (Intel Xeon).", "Together these used 4.3 vCPU-minutes."]}}